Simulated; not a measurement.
{"formula": "CeAsS", "space_group": "Pnma", "property": "electric field gradients and quadrupole couplings", "method": {"name": "r²SCAN", "program": "dft", "known_error": "In our tests on 74 crystals, none a known magnet or with a U, 83 quadrupole couplings lay typically 10% from the measured ones, but small ones can be far off, and in four salts with nearly degenerate d orbitals Fe's Mössbauer splittings were mostly 1.6 to 3 times too large."}, "notes": ["The gradients are for atoms at rest. Vzz is the tensor's principal value of largest size. A coupling is the size of eQVzz/h, for the isotope's tabulated quadrupole moment Q (Stone, IAEA, INDC(NDS)-0833, 2021).", "Spin–orbit coupling is left out, which can move the gradients at and beside Ce. In our tests it moved some heavy elements' by next to nothing, and Bi's in Bi₂Se₃ by over half.", "The gradients are those of the magnetic state, whose order, uneven filling of the orbitals or slight distortion can give a site a gradient or an asymmetry that the structure's symmetry forbids. Where it makes a site's atoms differ, the largest is given. An NQR line leaves out the hyperfine field of that order, which would split it.", "The remaining notes are on the crystal's structure and ground state.", "r²SCAN leaves the 4f electron of trivalent Ce at the Fermi level, which can make an insulator a metal. A partly filled 4f shell has several states in r²SCAN, and a calculation can end in one that is up to 0.1 eV per atom above the lowest.", "r²SCAN can give a metal moments that are too large, or that the real one lacks, and can choose the wrong order."], "caution": "Some of these results are doubtful; see the notes after them.", "structure": {"cell": {"a": 17.456, "b": 3.956, "c": 4.002}, "sites": [["Ce", "4c", 0.146, 0.25, 0.2356], ["As", "4c", 0.0025, 0.25, 0.703], ["S", "4c", 0.3146, 0.25, 0.2351]], "relaxed_in": "r²SCAN", "starting_structure": "a calculated one from the Materials Project"}, "values": {"sites": {"Ce": {"Vzz_1e21_V_per_m2": null}, "As": {"Vzz_1e21_V_per_m2": -30.4, "asymmetry": 0.29, "Vzz_axis": "along a", "isotope": "75As", "quadrupole_coupling_size_MHz": 229, "highest_NQR_line_MHz": 116}, "S": {"Vzz_1e21_V_per_m2": -1.6, "asymmetry": 0.35, "isotope": "33S", "quadrupole_coupling_size_MHz": 2.68, "highest_NQR_line_MHz": 1.37}}}, "ground_state": {"method": "r²SCAN", "program": "dft", "energy_above_hull_meV_per_atom": 0, "magnetic_order": "antiferromagnetic", "kind_of_order_is_decided_in_this_method": false}, "notes_on_the_results": {"notes": ["In 10²¹ V/m², Vzz comes out as +3.45 (asymmetry 0.78) at Ce. That isn't given as a value, since the f shell may be partly filled, and this calculation can't be relied on for which of its orbitals are filled.", "By Löwdin's projections, As's p orbital along the axis of Vzz holds 1.43 electrons, and the two across it 1.00 each on average. These counts move charge from anions to cations, so they compare only between sites with like neighbours, and to about 0.03 electron. In our tests such counts followed large changes of a gradient, but not always those of about 10%.", "At S, a coarser mesh of k-points may change the gradient by up to a quarter, or by 0.04 × 10²¹ V/m² where it is small.", "The remaining notes are on the crystal's structure and ground state.", "The magnetic order is undecided, since the states that were compared may fill their orbitals differently."]}, "run_times": {"this_property": ["r²SCAN single point with electric field gradients, 2 runs (24 atoms, spin-polarised): 3.4 min (180 k-points) and 6.5 min (360 k-points) on 16 vCPUs (AMD EPYC).", "r²SCAN single point (24 atoms, 180 k-points, spin-polarised): 4.5 min on 16 vCPUs (AMD EPYC).", "Together these used 3.8 vCPU-hours."]}}